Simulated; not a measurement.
{"formula": "Y2CoPtO6", "space_group": "P2_1/c", "property": "electric field gradients and quadrupole couplings", "method": {"name": "r²SCAN+U (U = 2.3 eV on Co)", "program": "dft", "known_error": "In our tests on 74 crystals, none a known magnet or with a U, 83 quadrupole couplings lay typically 10% from the measured ones, but small ones can be far off, and in four salts with nearly degenerate d orbitals Fe's Mössbauer splittings were mostly 1.6 to 3 times too large."}, "notes": ["The gradients are for atoms at rest. Vzz is the tensor's principal value of largest size. A coupling is the size of eQVzz/h, for the isotope's tabulated quadrupole moment Q (Stone, IAEA, INDC(NDS)-0833, 2021). A site's number counts its element's sites in the structure's order.", "Spin–orbit coupling is left out, which can move the gradients at and beside Pt. In our tests it moved some heavy elements' by next to nothing, and Bi's in Bi₂Se₃ by over half.", "The gradients are those of the magnetic state, whose order, uneven filling of the orbitals or slight distortion can give a site a gradient or an asymmetry that the structure's symmetry forbids. Where it makes a site's atoms differ, the largest is given. An NQR line leaves out the hyperfine field of that order, which would split it.", "The remaining notes are on the crystal's structure and ground state.", "In our tests on oxides, the gap in r²SCAN with a U missed measured ones by 0.5 eV on average, and was about as often too wide as too narrow.", "r²SCAN+U can choose the wrong magnetic order, or give one to a crystal that really has none."], "caution": "Some of these results are doubtful; see the notes after them.", "values": {"sites": {"Y": {"Vzz_1e21_V_per_m2": -8.55, "asymmetry": 0.42}, "Co": {"Vzz_1e21_V_per_m2": 9.52, "asymmetry": 0.66, "Vzz_axis": "at 50° to its shortest bond (to O)", "isotope": "59Co", "quadrupole_coupling_size_MHz": 96.7, "highest_NQR_line_MHz": 19.8}, "Pt": {"Vzz_1e21_V_per_m2": null}, "O1": {"Vzz_1e21_V_per_m2": 11.8, "asymmetry": 0.11, "isotope": "17O", "quadrupole_coupling_size_MHz": 7.29, "highest_NQR_line_MHz": 2.18}, "O2": {"Vzz_1e21_V_per_m2": 12.0, "asymmetry": 0.16, "isotope": "17O", "quadrupole_coupling_size_MHz": 7.41, "highest_NQR_line_MHz": 2.21}, "O3": {"Vzz_1e21_V_per_m2": 11.4, "asymmetry": 0.14, "isotope": "17O", "quadrupole_coupling_size_MHz": 7.05, "highest_NQR_line_MHz": 2.11}}}, "structure": {"cell": {"a": 5.288, "b": 5.739, "c": 9.284, "beta": 124.87}, "sites": [["Y", "4e", 0.2258, 0.0764, 0.7503], ["Co", "2a", 0, 0, 0], ["Pt", "2d", 0.5, 0, 0.5], ["O", "4e", 0.1267, 0.1884, 0.4406], ["O", "4e", 0.259, 0.6968, 0.4383], ["O", "4e", 0.3762, 0.0493, 0.2518]], "relaxed_in": "r²SCAN+U (U = 2.3 eV on Co)", "starting_structure": "a guess, made by putting other elements into a known structure and scaling its cell"}, "ground_state": {"method": "r²SCAN+U", "program": "dft", "energy_above_hull_meV_per_atom": 28, "magnetic_order": "ferromagnetic"}, "notes_on_the_results": {"notes": ["In 10²¹ V/m², Vzz comes out as +3.75 (asymmetry 0.90) at Pt. That isn't given as a value, since it's what is left of large parts that cancel, on which our codes have disagreed.", "By Löwdin's projections, Co's d orbitals hold 7.23 electrons, and dxy + dx²−y² − (dxz + dyz)/2 − dz² is +0.40, with z along the axis of Vzz. These counts move charge from anions to cations, so they compare only between sites with like neighbours, and to about 0.03 electron. A positive imbalance makes Vzz more positive, but uneven p orbitals, which aren't counted, often outweigh it.", "Where the asymmetry is near 1, Vzz's sign and axis say little.", "The remaining notes are on the crystal's structure and ground state.", "The electrons with a U may settle in several states, and this is the lowest that a search found in this cell."]}, "run_times": {"this_property": ["r²SCAN+U single point with electric field gradients (20 atoms, 192 k-points, spin-polarised): 47 s on 16 vCPUs (AMD EPYC).", "r²SCAN+U single point (20 atoms, 192 k-points, spin-polarised): 60 s on 16 vCPUs (AMD EPYC).", "Together these used 29 vCPU-minutes."]}}